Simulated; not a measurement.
{"formula": "Cs3Ta(O2)4", "space_group": "I-42m", "property": "effective masses", "method": {"name": "r²SCAN without spin–orbit coupling or phonons, as the bare bands' conductivity masses, averaged over each edge's carriers at 300 K", "program": "The DFT code and BoltzTraP2 26.3.1", "known_error": "We have no test on bands as narrow as its holes', whose masses depend strongly on the functional, and whose real carriers often hop as small polarons, while in our tests the electrons' masses of 12 semiconductors were 8% off HSE06's."}, "notes": ["A carrier's mass is the harmonic mean over directions.", "The distance to the next band is the least at one k-point, among the states within 0.1 eV of the edge.", "Values are capped at 50 mₑ. A heavier mass is only rough, and the interpolation's noise can make it far too light.", "Coordinates of k are in the reciprocal axes of the conventional cell.", "The remaining notes are on the crystal's structure and ground state.", "In a wide-gap oxide of Ti, V, Nb, Ta, Mo or W, the gap in r²SCAN is typically 0 to 15% below the measured edge of absorption, by our tests."], "caution": "Some of these results are doubtful; see the notes after them.", "structure": {"cell": {"a": 7.435, "c": 8.292}, "sites": [["Cs", "2a", 0, 0, 0], ["Cs", "4d", 0, 0.5, 0.25], ["Ta", "2b", 0, 0, 0.5], ["O", "8i", 0.1294, 0.1294, 0.3227], ["O", "8i", 0.1953, 0.1953, 0.4821]], "relaxed_in": "r²SCAN", "starting_structure": "a calculated one from the Materials Project"}, "values": {"electron_mass_mₑ": 1.3, "electron_masses_by_direction_mₑ": {"in the ab plane": 2.1, "along c": 0.73}, "electron_density_of_states_mass_mₑ": 2.1, "effective_density_of_conduction_states_at_300_K_per_cm3": 7.8e+19, "conduction_bottom_at": "near k = (0, 0, 0.6)", "distance_to_the_next_conduction_band_eV": 0.24, "hole_mass_mₑ": 9.5, "hole_masses_by_direction_mₑ": {"in the ab plane": 6.4, "along c": "over 50"}, "hole_density_of_states_mass_mₑ": 13, "effective_density_of_valence_states_at_300_K_per_cm3": 1.2e+21, "valence_top_at": "zone-boundary point k = (0.5, 0.5, 0.5)", "distance_to_the_next_valence_band_eV": 0.02}, "ground_state": {"method": "r²SCAN", "program": "dft", "energy_above_hull_meV_per_atom": 102, "magnetic_order": "none"}, "notes_on_the_results": {"notes": ["Holes, whose edge lies at the zone-boundary point k = (0.5, 0.5, 0.5): 6.39 mₑ in the ab plane and 580 along c, with a harmonic mean of 9.53. Their density-of-states mass, with all bands and valleys, is 13.4 mₑ. At the edge's own wavevector, the next band lies 0.08 eV lower. Among the states within 0.1 eV of the edge, that vertical distance falls to about 0.02 eV.", "HSE06 puts the conduction bottom at zone-boundary point k = (0, 0, 1), so the electrons' masses may differ from these."]}, "run_times": {"this_property": ["r²SCAN single point with band energies, 2 runs (12 atoms, 45 k-points): 7 s (bands at 1 k-point) and 17 s (bands at 30 k-points) on 4 vCPUs (AMD EPYC).", "r²SCAN single point with band energies, 4 runs (12 atoms, 45 k-points): from 17 s (bands at 183 k-points) to 34 s (bands at 320 k-points) on 16 vCPUs (AMD EPYC), summing to 89 s.", "BoltzTraP2, band interpolation and Boltzmann transport (12 atoms, 7 bands, 332 irreducible k-points): 8 s on 4 vCPUs (Intel Xeon).", "Together these used 26 vCPU-minutes."]}}